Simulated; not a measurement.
{"formula": "UTeSe", "space_group": "Pnma", "property": "surface energy and work function", "of": {"face": "(1 0 0)", "termination": "Te, with Se at 0.88 Å beneath it as cut"}, "method": {"name": "r²SCAN+rVV10 on a slab", "program": "dft", "known_error": "In our r²SCAN tests on four faces of Fe and Ni, work functions were 0.25 to 1.0 eV too low, and Fe's mean surface energy matched measurement; other magnets' are untested."}, "notes": ["The slab was started in the crystal's magnetic order, and no other was tried at the face.", "Its f electrons can settle in other orbitals than the crystal's, which isn't checked directly. In our tests that moved a metal's surface energy by about 0.1 J/m², and made an oxide's far too high.", "The surface stress is rough: in our test on one face of a metal, it went from 0.8 to 1.9 N/m with the mesh and the thickness.", "The moments are sizes, for each element's outermost atoms, however deep those lie. Each is within a sphere whose radius is about 0.4 of its atom's shortest bond, so a change in that bond at the face changes the value by that alone.", "The cut breaks 10.0 U–Te (3.27 Å) and 5.0 U–Se (2.93 Å) bonds per nm², for the two new faces together.", "The slab is bare and stoichiometric. A learned potential (PET-OMat) chose its cut and starting positions, from which r²SCAN+rVV10 relaxed it. A reconstruction may have been missed, and no other thickness was tried.", "The values leave out spin–orbit coupling.", "The remaining notes are on the crystal's structure and ground state.", "A partly filled 5f shell has several states in r²SCAN, and a calculation can end in one that is up to 0.1 eV per atom above the lowest, with another gap and another ranking of the magnetic orders. In our tests, r²SCAN's volumes for metals with moments on uranium ran from 4% too small to 7% too large.", "DFT can miss strong correlation in the 5f bands of uranium, so the real states at the Fermi level may be quite different.", "r²SCAN+rVV10 can give a metal moments that are too large, or that the real one lacks, and can choose the wrong order."], "caution": "Some of these results are doubtful; see the notes after them.", "structure": {"cell": {"a": 7.878, "b": 4.335, "c": 9.234}, "sites": [["U", "4c", 0.2222, 0.25, 0.129], ["Te", "4c", 0.4684, 0.25, 0.8399], ["Se", "4c", 0.3562, 0.25, 0.4307]], "relaxed_in": "r²SCAN+rVV10", "starting_structure": "a calculated one from the Materials Project", "slab": {"atoms": 48, "thickness_A": 15.8, "surface_cell": {"a": 4.33, "b": 18.47, "gamma": 90.0}}}, "values": {"surface_energy_J_per_m2": 0.83, "work_function_eV": 5.38, "tensile_surface_stress_averaged_over_directions_N_per_m": 1.7, "outer_atoms_move_out_from_slab_middle_A": {"Te": -0.09}, "moment_within_spheres_of_topmost_atoms_μB": {"U": 2.24}, "their_moment_within_spheres_in_the_crystal_μB": {"U": 2.2}}, "ground_state": {"method": "r²SCAN+rVV10", "program": "dft", "energy_above_hull_meV_per_atom": 0, "magnetic_order": "antiferromagnetic", "kind_of_order_is_decided_in_this_method": false}, "notes_on_the_results": {"notes": ["Those differ slightly, which adds to the error of any difference between the runs, and can by itself fail a check.", "The final run lies 0.04 J/m² above the end of the relaxation, so it may be in another state of its spins or orbitals, in which the atoms weren't relaxed.", "The final run leaves forces of up to 0.19 eV/Å, so the moves are rough.", "Another cut of this face, which the learned potential puts about as low or lower, wasn't calculated to the end or failed a check.", "The remaining notes are on the crystal's structure and ground state.", "Learned potentials relaxed some other structures of this formula and put them higher, and DFT didn't calculate them, so one may still be lower.", "The ground state's moments on uranium are the spins alone, without the orbital moments that spin–orbit coupling brings. The real moments on uranium, and their order, may be quite different, and in many such metals they vanish.", "The magnetic order is undecided, since the lowest states are too close to rank with confidence.", "In its magnetic order, a distortion strains the crystal by up to 0.3% and shifts atoms by up to 0.02 Å, which is averaged out in the structure that is given."]}, "run_times": {"this_property": ["The learned potential PET-OMat, first guess at the structure, which DFT may not use (24 atoms): 9 s on 4 vCPUs (AMD EPYC).", "The learned potential PET-OMat, screening and relaxations of candidate slabs, 4 runs (at most 96 atoms): from 30 s (1 face) to 5.1 min (12 faces) on 16 vCPUs, summing to 8.9 min.", "r²SCAN+rVV10 relaxation in a fixed cell (24 atoms, 27 k-points, spin-polarised, cell with vacuum, 5 steps): 31 min on 16 vCPUs (AMD EPYC).", "r²SCAN+rVV10 relaxation in a fixed cell, 2 runs (48 atoms, spin-polarised, cell with vacuum): 2.6 h (18 k-points, 7 steps) and 4.4 h (27 k-points, 6 steps) on 32 vCPUs.", "r²SCAN+rVV10 single point, 2 runs (spin-polarised, cell with vacuum): 24 min (48 atoms, 39 k-points) and 33 min (24 atoms, 65 k-points) on 32 vCPUs.", "r²SCAN+rVV10 single point, 2 runs (24 atoms, spin-polarised): 3.1 min (351 k-points) and 3.1 min (390 k-points) on 16 vCPUs (AMD EPYC).", "r²SCAN+rVV10 relaxation in a fixed cell, with its SCF unconverged, 3 runs (48 atoms, spin-polarised, cell with vacuum): from 24 min (18 k-points) to 2.5 h (27 k-points, 4 steps) on 16 vCPUs (AMD EPYC), summing to 3.3 h.", "r²SCAN+rVV10 relaxation in a fixed cell, unfinished (48 atoms, 18 k-points, spin-polarised, cell with vacuum): 5.0 h on 32 vCPUs (AMD EPYC).", "r²SCAN+rVV10 single point, with its SCF unconverged, 2 runs (48 atoms, 52 k-points, spin-polarised, cell with vacuum): 40 to 92 min each on 32 vCPUs (AMD EPYC).", "r²SCAN+rVV10 single point, out of memory (48 atoms, 52 k-points, spin-polarised, cell with vacuum): 5 s on 32 vCPUs (AMD EPYC).", "Together these used 552 vCPU-hours.", "These runs were for 4 cuts of its faces together."]}}